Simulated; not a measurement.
{"formula": "ZrTi2Fe", "space_group": "P4/mmm", "property": "plasma frequency and Fermi velocity", "method": {"name": "r²SCAN", "program": "The DFT code and BoltzTraP2 26.3.1", "known_error": "In our tests on 28 metals, its plasma frequencies missed the measured ones by 13% in the median and were mostly too high, most of all in the magnets Fe and FeSn, at 1.7 and 2.6 times the measured."}, "notes": ["BoltzTraP2 interpolated the bands from 276 irreducible k-points. The sums over the Fermi surface are at 300 K, without spin–orbit coupling. The plasma frequency is Drude's, unscreened. All electrons are taken to have one mean free path λ, which isn't calculated. Correlations that make electrons heavier are left out.", "These are the figures of the magnetic order that is given, and can change much with that order.", "The remaining notes are on the crystal's structure and ground state.", "r²SCAN puts the magnetic metals Cr, Fe and Co too low in energy beside many of their compounds, so one that has been made can seem unstable, most of all where that element is among its competing phases.", "r²SCAN can give a metal moments that are too large, or that the real one lacks, and can choose the wrong order."], "values": {"plasma_frequency_eV": 4.28, "rms_fermi_velocity_1e5_m_per_s": 3.21, "resistivity_times_mean_free_path_1e-16_ohm_m2": 9.25, "lowest_plasma_frequency_eV": 3.45, "highest_plasma_frequency_eV": 4.64, "resistivity_times_mean_free_path_along_best_axis_1e-16_ohm_m2": 8.08, "resistivity_times_mean_free_path_along_worst_axis_1e-16_ohm_m2": 13.0, "spin_polarisation_of_current_percent": 11}, "structure": {"cell": {"a": 3.062, "c": 7.152}, "sites": [["Zr", "1a", 0, 0, 0], ["Ti", "2h", 0.5, 0.5, 0.3016], ["Fe", "1b", 0, 0, 0.5]], "relaxed_in": "r²SCAN", "starting_structure": "a calculated one from the Alexandria database"}, "ground_state": {"method": "r²SCAN", "program": "dft", "energy_above_hull_meV_per_atom": 75, "magnetic_order": "ferrimagnetic"}, "notes_on_the_results": {"notes": ["The plasma frequency is 4.64 eV in the ab plane and 3.45 along c, with a root mean square of 4.28.", "The resistivity times λ is 8.08 × 10⁻¹⁶ Ω m² in the ab plane and 13.0 along c, with a harmonic mean of 9.25.", "The mean plasma frequency is 3.19 eV for the majority spin and 2.86 eV for the minority spin, which add in squares. In these sums the two spins have 0.59 and 0.55 states per eV and atom, with root-mean-square velocities of 3.33 and 3.09 × 10⁵ m/s. With one relaxation time, the current's spin polarisation is 11%, in favour of the majority spin."]}, "run_times": {"this_property": ["r²SCAN single point with band energies, 3 runs (4 atoms, 3,600 k-points, spin-polarised): from 12 s (bands at 126 k-points) to 13 s (bands at 276 k-points) on 16 vCPUs, summing to 37 s.", "BoltzTraP2, band interpolation and Boltzmann transport, 2 runs (4 atoms, 10 bands): 6 s (126 irreducible k-points) and 7 s (276 irreducible k-points) on 4 vCPUs (AMD EPYC).", "Together these used 11 vCPU-minutes."]}}